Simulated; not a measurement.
{"formula": "CsK2GaSb2", "space_group": "Ibam", "property": "Mössbauer parameters", "of": {"nucleus": "121Sb"}, "method": {"name": "r²SCAN+rVV10", "program": "dft", "known_error": "In our tests its isomer shifts missed 16 measured ones by 0.5 mm/s on average, and its quadrupole couplings missed 83 measured ones of various elements, three of them Sb's, by 10% in the median."}, "notes": ["The parameters are for atoms at rest. Velocities are for the γ ray of 37.13 keV. The coupling is eQVzz, for the ground level's tabulated quadrupole moment Q of −543 mb (Stone, IAEA, INDC(NDS)-0833, 2021).", "The isomer shift is against InSb, from the density at the nucleus by a straight line that is fitted to the measured shifts of 16 sites. In our tests that line put InSb itself at +0.47 mm/s, and not at zero. How well it ranks similar crystals hasn't been tested.", "Spin–orbit coupling is left out, which can move the gradients at and beside Sb. In our tests it moved some heavy elements' by next to nothing, and Bi's in Bi₂Se₃ by over half.", "The remaining notes are on the crystal's structure and ground state.", "Without spin–orbit coupling, a narrow gap in r²SCAN+rVV10 of a compound of Sb, Te, Hg or Tl can be too wide as well as too narrow."], "structure": {"cell": {"a": 9.43, "b": 13.773, "c": 7.333}, "sites": [["Cs", "4a", 0, 0, 0.25], ["K", "8j", 0.1734, 0.3248, 0], ["Ga", "4b", 0.5, 0, 0.25], ["Sb", "8j", 0.1682, 0.595, 0]], "relaxed_in": "r²SCAN+rVV10", "starting_structure": "a calculated one from the Open Quantum Materials Database"}, "values": {"sites": {"Sb": {"isomer_shift_mm_per_s": 0.47, "quadrupole_coupling_mm_per_s": 10.02, "Vzz_1e21_V_per_m2": -22.9, "asymmetry": 0.64, "Vzz_axis": "at 89° to its shortest bond (to Ga)"}}}, "ground_state": {"method": "r²SCAN+rVV10", "program": "dft", "energy_above_hull_meV_per_atom": 43, "magnetic_order": "none"}, "notes_on_the_results": {"notes": ["By Löwdin's projections, Sb's valence shell holds 1.59 s and 4.00 p electrons, of which the p orbital along the axis of Vzz holds 1.56 electrons, and the two across it 1.22 each on average. These counts move charge from anions to cations, so they compare only between sites with like neighbours, and to about 0.03 electron. In our tests such counts followed large changes of a gradient, but not always those of about 10%. In a few test crystals an s electron was worth about −19 mm/s of shift, and a p electron +1."]}, "run_times": {"this_property": ["r²SCAN+rVV10 single point with electric field gradients (12 atoms, 75 k-points): 19 s on 4 vCPUs (AMD EPYC).", "r²SCAN+rVV10 single point (12 atoms, 75 k-points): 28 s on 4 vCPUs (AMD EPYC).", "Together these used 3.1 vCPU-minutes."]}}